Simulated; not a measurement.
{"formula": "MnAl2O4", "space_group": "Fd-3m", "property": "the elastic constants, and the bulk, shear and Young's moduli", "method": {"name": "small strains, starting from the crystal as relaxed in LAK", "program": "VASP 6.6.1", "run_in": "LAK", "as_run": ["VASP strained the relaxed crystal, in LAK."], "in_general": "The cell is strained slightly along each independent direction, its atoms are relaxed, and the elastic constants are read from the stresses, in the ground state's own method and magnetic order. The moduli are Hill's means for a dense polycrystal at 0 K. They say how a perfect crystal gives at first, and nothing of when it yields or breaks. Our DFT code, VASP or ABINIT gives the forces and stresses, and our own scripts fit the constants to them. Outside our DFT code they also relax the atoms, and they correct VASP's stress for its cutoff."}, "notes": ["VASP strained the relaxed crystal, in LAK."], "values": {"bulk_modulus_in_GPa": 199, "shear_modulus_in_GPa": 90, "Young's_modulus_in_GPa": 235}, "structure": {"origin_choice": 2, "cell": {"a": 8.236}, "sites": [["Mn", "8a", 0.125, 0.125, 0.125], ["Al", "16d", 0.5, 0.5, 0.5], ["O", "32e", 0.2666, 0.2666, 0.2666]], "relaxed_in": "LAK", "starting_structure": "a calculated one from the Materials Project"}, "notes_on_the_results": {"notes": ["Elastic constants in GPa (atoms relaxed under strains of about 1%): C₁₁ = 279, C₁₂ = 159, C₄₄ = 119.", "A polycrystal, by Hill's mean: bulk modulus 199 GPa, shear modulus 90.4 GPa, Young's modulus 235 GPa, Poisson's ratio 0.30."]}, "run_times": {"this_calculation": ["The learned potential PET-OMat, finite-difference Hessian to precondition DFT's relaxation, 3 runs (14 atoms): 11 to 12 s each on 4 vCPUs (AMD EPYC), summing to 35 s.", "VASP, LAK relaxation in a fixed cell for the elastic constants, 3 runs (14 atoms, 5×5×5 k-mesh, spin-polarised): from 4.4 min (2 steps) to 13 min (5 steps) on 16 vCPUs (AMD EPYC), summing to 27 min.", "Together these used 7.3 vCPU-hours."]}}